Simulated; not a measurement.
{"formula": "Ra4La2RuSbO12", "space_group": "R-3m", "property": "relaxed structure and formation energy", "method": {"name": "r²SCAN", "program": "dft", "known_error": "On oxides and halides in our tests, it missed measured formation enthalpies by 0.07 eV per atom and volumes by 1% on average."}, "notes": ["The values with spin–orbit coupling rest on a further run, with no atom moved and the spins started along c. All the others leave it out.", "The hull is built from a list of measured and predicted phases of these elements, in the same method. Most of those were relaxed by a learned potential and then loosely by DFT, which in a few left the potential's cell as it was.", "In our tests the cohesive energies of 22 transition metals missed by 0.4 eV per atom on average, and a compound carries its elements' errors in proportion.", "A label such as Ra1 counts that element's sites, in the structure's order.", "Nearly all the compounds of Ra from which the hull is built are copies of like elements' compounds, so a missing competing phase is likelier than usual.", "Radium has no stable isotope, so this crystal is radioactive.", "The magnetic orders were compared without spin–orbit coupling, which is strong on Ru, and can change which is lowest.", "r²SCAN can choose the wrong magnetic order, or give one to a crystal that really has none."], "caution": "Some of these results are doubtful; see the notes after them.", "structure": {"cell": {"a": 6.148, "c": 30.117}, "sites": [["Ra", "6c", 0, 0, 0.1237], ["Ra", "6c", 0, 0, 0.3738], ["La", "6c", 0, 0, 0.2502], ["Ru", "3a", 0, 0, 0], ["Sb", "3b", 0, 0, 0.5], ["O", "18h", 0.1511, 0.8489, 0.9624], ["O", "18h", 0.153, 0.847, 0.4616]], "relaxed_in": "r²SCAN", "before_relaxation": {"source": "a guess, made by putting other elements into another crystal's structure, with its cell estimated from like compounds, by learned potentials and a fit to DFT's volumes", "space_group": "P-1", "cell": {"a": 6.111, "b": 6.122, "c": 10.663, "alpha": 90.49, "beta": 106.41, "gamma": 119.5}, "sites": [["Ra", "2i", 0.2394, 0.1228, 0.3647], ["Ra", "2i", 0.2589, 0.6305, 0.8875], ["La", "2i", 0.4974, 0.7487, 0.2506], ["Ru", "1a", 0, 0, 0], ["Sb", "1g", 0, 0.5, 0.5], ["O", "2i", 0.1697, 0.5824, 0.3583], ["O", "2i", 0.2094, 0.1052, 0.8733], ["O", "2i", 0.2279, 0.3562, 0.1032], ["O", "2i", 0.2347, 0.8665, 0.591], ["O", "2i", 0.2556, 0.909, 0.1133], ["O", "2i", 0.2741, 0.4233, 0.6065]]}}, "values": {"formation_energy_eV_per_atom": -2.709, "energy_above_hull_meV_per_atom": 1, "cohesive_energy_eV_per_atom": 5.54, "band_gap_eV": 1.52, "density_g_per_cm3": 8.07, "volume_Å3_per_atom": 16.43, "magnetic_order": "antiferromagnetic", "kind_of_order_is_decided_in_this_method": true, "net_moment_μB_per_formula_unit": 0.0, "formation_energy_with_spin_orbit_eV_per_atom": -2.705, "band_gap_with_spin_orbit_eV": 1.5, "dimensions_of_bonding": 3, "is_polar": false, "nearest_neighbours_Å": {"Ru–O": 1.97, "Sb–O": 2.0, "La–O": 2.35, "Ra–O": 3.05}, "neighbours": {"Ra1 and Ra2": "12 O at 3.05 to 3.11 Å [RaO₁₂ cuboctahedron]", "La": "6 O (3 at 2.35 and 3 at 2.38 Å) [LaO₆ octahedron]", "Ru": "6 O at 1.97 Å [RuO₆ octahedron]", "Sb": "6 O at 2.00 Å [SbO₆ octahedron]", "O1": "1 Ru at 1.97 Å, 1 La at 2.38 Å and 4 Ra (2 at 3.05 and 2 at 3.08 Å)", "O2": "1 Sb at 2.00 Å, 1 La at 2.35 Å and 4 Ra (2 at 3.08, 1 at 3.10 and 1 at 3.11 Å)"}, "shortest_distances_of_other_pairs_Å": {"Ra–La": 3.72, "Ra–Ru": 3.73, "Ra–Sb": 3.78}, "lowest_mixture_of_other_formulas": [{"formula": "Ra2LaSbO6", "space_group": "Fm-3m", "share_of_atoms": 0.5, "formation_energy_eV_per_atom": -2.812, "structure_is_by_analogy": true}, {"formula": "Ra2LaRuO6", "space_group": "Fm-3m", "share_of_atoms": 0.5, "formation_energy_eV_per_atom": -2.607, "structure_is_by_analogy": true}], "energy_above_that_mixture_meV_per_atom": 1}, "notes_on_the_results": {"notes": ["DFT reaches this structure both by itself and after a learned potential has taken the relaxation's first steps. No distortion of lower symmetry was looked for, except any that an order of spins or orbitals brings, so the crystal may be unstable against one.", "The crystal's relaxation began in space group P-1 with 20 atoms in the primitive cell, and ended within 0.03 Å of the higher symmetry of space group R-3m.", "Through its 12 O, Ra1 shares faces with 6 Ra, 4 La, 1 Ru and 3 Sb, and corners with 12 Ra. Through its 12 O, Ra2 shares faces with 6 Ra, 4 La, 3 Ru and 1 Sb, and corners with 12 Ra. Through its 6 O, La shares faces with 8 Ra, and corners with 3 Ru and 3 Sb. Through its 6 O, Ru shares faces with 8 Ra, and corners with 6 La. Through its 6 O, Sb shares faces with 8 Ra, and corners with 6 La.", "The formation energy is relative to bcc Ra, double hcp La, hcp Ru, rhombohedral Sb and O₂ molecules.", "No other structure of this formula was found to lie lower.", "A non-collinear magnetic order, of which none was calculated, is likely to be lower.", "Whether the band gap is direct is left open, since the calculated cell, of 40 atoms, is nearly 4 copies of a smaller one, whose bands it folds together.", "Without a U, the gap in r²SCAN of a compound with moments on an open d shell can be several times too narrow."]}, "run_times": {"relaxation_and_ground_state": ["The learned potential PET-MAD, first guess at the structure, which DFT may not use (20 atoms): 12 s on 4 vCPUs (AMD EPYC).", "r²SCAN single point, 9 runs (spin-polarised): from 17 s (20 atoms, 32 k-points, light settings) to 32 s (40 atoms, 16 k-points, light settings) on 16 vCPUs (Intel Xeon), summing to 3.7 min.", "r²SCAN single point (20 atoms, 24 k-points, light settings): 21 s on 4 vCPUs (AMD EPYC).", "r²SCAN relaxation, 5 runs (spin-polarised): from 2.2 min (20 atoms, 108 k-points, 2 steps) to 8.0 min (40 atoms, 18 k-points, 12 steps) on 16 vCPUs (Intel Xeon), summing to 22 min.", "r²SCAN single point with band energies, 4 runs (40 atoms, spin-polarised): from 52 s (12 k-points, bands at 13 k-points) to 4.0 min (54 k-points, bands at 89 k-points) on 16 vCPUs (Intel Xeon), summing to 8.6 min.", "r²SCAN+SOC single point with band energies (40 atoms, 12 k-points, bands at 13 k-points): 15 min on 16 vCPUs (Intel Xeon).", "Together these used 13 vCPU-hours."]}}